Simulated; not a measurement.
{"formula": "C10H8O5", "space_group": "P-1", "property": "spin–orbit splittings at the band edges", "method": {"name": "r²SCAN with spin–orbit coupling", "program": "dft", "known_error": "In our tests on 11 semiconductors with no atom heavier than tellurium, r²SCAN's split-off energies were typically 5% under the measured ones (in Carrier and Wei, arXiv:cond-mat/0403409), while its gaps are usually too narrow, and its spin splittings have had only one test against measurement (Sakano et al., arXiv:1205.3005)."}, "notes": ["The bands, and so the gap, were made self-consistent with spin–orbit coupling, with no atom moved.", "The crystal has an inversion, which with time reversal keeps every level twofold, so no band's spins are split.", "Coordinates of k are in the reciprocal axes of the conventional cell.", "The remaining notes are on the crystal's structure and ground state.", "In a crystal of molecules, the gap in r²SCAN+rVV10 was typically 35 to 45% narrower than by G₀W₀ in our tests."], "values": {"r²SCAN_gap_without_the_coupling_eV": 3.2, "r²SCAN_gap_with_the_coupling_eV": 3.2, "valence_top_at": "Γ", "conduction_bottom_at": "zone-boundary point k = (0, 0.5, 0)", "valence_spin_splitting_meV": 0, "valence_spin_splitting_coefficient_α_eV_Å": 0, "conduction_spin_splitting_meV": 0, "conduction_spin_splitting_coefficient_α_eV_Å": 0}, "structure": {"cell": {"a": 3.579, "b": 9.751, "c": 13.231, "alpha": 92.53, "beta": 95.18, "gamma": 104.15}, "sites": [["C", "2i", -0.0054, 0.0989, 0.3301], ["C", "2i", 0.0362, 0.2298, 0.3834], ["C", "2i", 0.0658, 0.9518, 0.1793], ["C", "2i", 0.0783, 0.7634, 0.5171], ["C", "2i", 0.1095, 0.0929, 0.2325], ["C", "2i", 0.1781, 0.7571, 0.4328], ["C", "2i", 0.1948, 0.3544, 0.3373], ["C", "2i", 0.267, 0.2167, 0.1869], ["C", "2i", 0.3098, 0.3474, 0.2396], ["C", "2i", 0.5071, 0.5218, 0.8077], ["H", "2i", 0.0434, 0.372, 0.9397], ["H", "2i", 0.1235, 0.9986, 0.6349], ["H", "2i", 0.1992, 0.8543, 0.0653], ["H", "2i", 0.2449, 0.6478, 0.9769], ["H", "2i", 0.2321, 0.4562, 0.3783], ["H", "2i", 0.2651, 0.7508, 0.3582], ["H", "2i", 0.3539, 0.211, 0.1111], ["H", "2i", 0.369, 0.3188, 0.7864], ["O", "2i", 0.1569, 0.6978, 0.0318], ["O", "2i", 0.1073, 0.1571, 0.785], ["O", "2i", 0.23, 0.955, 0.0948], ["O", "2i", 0.3508, 0.5225, 0.8867], ["O", "2i", 0.5193, 0.4047, 0.7568]], "relaxed_in": "r²SCAN+rVV10", "starting_structure": "a measured one from the Crystallography Open Database"}, "ground_state": {"method": "r²SCAN+rVV10", "program": "dft", "energy_above_hull_meV_per_atom": 240, "magnetic_order": "none"}, "notes_on_the_results": {"notes": ["Without the coupling, neither edge is a threefold level that lies clear of the other bands, so no split-off energy is given.", "The remaining notes are on the crystal's structure and ground state.", "Its volume ends 6% smaller than in the measured structure from which it began. The calculation leaves out thermal and zero-point expansion."]}, "run_times": {"this_property": ["r²SCAN single point, 2 runs (46 atoms): 7 s (24 k-points) and 17 s (96 k-points) on 16 vCPUs (AMD EPYC).", "r²SCAN single point with band energies, 2 runs (46 atoms, 24 k-points): 7 s (bands at 14 k-points) and 20 s (bands at 105 k-points) on 16 vCPUs (AMD EPYC).", "r²SCAN+SOC single point with band energies (46 atoms, 24 k-points, with a search for the band edges over many further k-points): 24 s on 16 vCPUs (AMD EPYC).", "Together these used 20 vCPU-minutes."]}}